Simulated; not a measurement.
{"material": "amorphous SiO₂/largely crystalline HfO₂ with an oxide layer of 50% Pa and 50% Ta, at 3.6×10¹⁴ cations/cm²", "family": "thinner and thicker dipole layers between amorphous silica and largely crystalline hafnia", "design": {"dopant": "Ta", "codopant": "Pa", "share": 50, "cations": 4}, "added_cations_1e14_per_cm2": {"Pa": 1.81, "Ta": 1.81}, "method": "Learned potentials made this structure. NEP89 quenched the two films, and PET-MAD relaxed them, and then, with every mass set to 25 u, melted the middle of the stack at 5000 K, held it at 3200 K for 4.5 ps, cooled it to 1400 K in 9 ps and then to 100 K, and relaxed it. r²SCAN at 500 eV (PAW, Γ point, dipole correction) then relaxed it for up to 12 steps, towards 0.12 eV/Å. Atoms tagged 0 stayed where the potentials put them, and those tagged 2 moved as one body. The undoped stacks' and crystalline oxides' values were calculated beforehand in the DFT code, with the same PAW files. A threshold shift is the vacuum step of a blank, which is the same stack with a layer of HfO₂, less this stack's. The blank's layer has as many cations as this one. What HSE06 adds to the blank is taken from a blank with eight. No cell was tested for whether bonds still join the silica to the hafnia.", "check_against_measurements": "At this dose the method failed its check. With La, Al and Y, mean shifts from the blank were 0.165 V off, where predicting no shift gives 0.166, though the three came out in the measured order. From the stack with no layer, which wasn't the check's zero, they were 0.05 V off. The measured values were interpolated or scaled from other doses, and the other elements and quantities are unchecked at this one. No measured shift was compared for Pa. Measured with Ta alone, in other stacks: about +0.1 V from a cap of unknown dose (Sato et al., VLSI Symposium 2008).", "limits": "There is no silicon channel, gate metal or fixed charge, and the layer was put at the interface by hand. The potentials have no explicit long-range electrostatics. PET-MAD's energies favour large dipoles more than r²SCAN's do, so it probably exaggerates differences between layers. The slab's free faces can set its gap. The melt's height is fixed by an assumed volume for each oxide, which the added thickness mostly repeats.", "note": "This is one small glass. Its step scatters from glass to glass by 0.6 to 1.2 V, depending on the layer, so only the mean of many is a prediction. A state's shares are as the DFT code divides it among the atoms, and another division would give other shares.", "zero_of_the_shifts": "The blank only adds HfO₂ to HfO₂, which should shift nothing, yet its vacuum step lies 0.21 ± 0.05 V from that of the stack with no layer, for an unknown cause. So the zero of these shifts is unsure by about that much, and those from the blank were mostly more negative than the measured ones.", "threshold_shift_of_all_cells_V": {"mean": -0.216, "standard_error": 0.064, "cells": 125, "mean_from_the_stack_with_no_layer": -0.003}, "left_out_of_the_mean_because": "the gap was under 0.2 eV", "r2SCAN": {"vacuum_step_hafnia_less_silica_eV": -2.677, "slab_gap_eV": 0.046, "highest_filled_state_shares": {"O": 0.94, "Si": 0.06, "Hf": 0.0, "Pa": 0.0, "Ta": 0.0}, "lowest_empty_state_shares": {"O": 0.11, "Si": 0.0, "Hf": 0.01, "Pa": 0.86, "Ta": 0.01}, "threshold_shift_V": 1.286, "largest_force_left_eV_per_angstrom": 0.044, "dopants": {"Pa": {"effective_coordination_number": 5.03, "oxygen_bond_angstrom": 2.185, "share_of_its_oxygens_on_Si": 0.64, "share_of_its_oxygens_on_Hf": 0.36}, "Ta": {"effective_coordination_number": 5.13, "oxygen_bond_angstrom": 1.944, "share_of_its_oxygens_on_Si": 0.36, "share_of_its_oxygens_on_Hf": 0.73}}, "Si_O_Si_bridges": 38, "oxygens_on_one_Si": 20, "O_O_bonds": 0}, "structure_from_the_learned_potentials": {"cell_angstrom": [10.5, 10.5, 29.0], "elements": "O O O O O O O O O O Si O O Si O Si O Si Si Si O O Si O Si Si O O O O O O O O O Si Si Si Si O O O O Si Si Si Si O O O O O O Si O Si Si Si O Si Si O O O Si O O O O O O O O O Hf O O Hf O O O O Hf Hf O Hf Hf O O O O O O O Hf Hf Hf O O O Hf O O O O Hf O O O O O Hf Hf O O O O Hf O O O Hf Hf O O Hf Hf O O O Hf O Hf O O Hf Hf O Hf O Hf O O O O O O Pa O O Pa O Ta O O O Ta O", "tags": "11111101011001100110110011000111111010000000110010101101010001010100000021221212222211112112111112211221111222121222221121212211222221111121221111111111111111", "positions_angstrom": [[0.694, 4.1, 14.256], [3.543, 6.049, 16.032], [8.686, 10.446, 10.927], [0.473, 9.722, 11.265], [10.289, 4.356, 10.878], [3.897, 8.913, 15.459], [4.453, 9.65, 7.118], [8.637, 1.669, 17.937], [8.537, 1.467, 6.669], [9.204, 6.688, 11.297], [1.898, 3.262, 13.591], [7.376, 3.233, 5.356], [0.946, 4.693, 7.358], [0.483, 0.473, 14.343], [5.644, 0.067, 10.897], [6.876, 3.673, 9.28], [5.668, 2.308, 6.881], [5.081, 9.86, 12.216], [0.829, 3.132, 10.748], [7.638, 4.477, 6.397], [7.648, 4.616, 10.382], [6.963, 2.114, 9.761], [7.037, 1.801, 6.142], [3.736, 7.984, 9.177], [9.926, 1.308, 18.948], [10.047, 10.162, 9.958], [4.227, 7.091, 6.77], [0.634, 2.072, 6.95], [2.06, 8.692, 7.251], [6.178, 8.777, 12.714], [1.531, 1.694, 14.07], [3.167, 5.396, 9.101], [4.847, 0.464, 13.403], [10.431, 1.833, 11.18], [8.486, 8.075, 13.731], [10.15, 5.696, 7.382], [6.896, 8.23, 14.058], [1.544, 3.213, 7.687], [5.978, 0.838, 9.528], [6.539, 0.26, 5.765], [0.088, 8.867, 9.084], [5.784, 6.479, 8.747], [7.687, 3.846, 7.895], [4.573, 2.698, 8.007], [3.278, 7.473, 11.982], [4.261, 6.445, 9.503], [0.469, 8.68, 7.502], [9.09, 5.178, 6.257], [4.351, 6.571, 11.166], [5.279, 3.87, 8.922], [3.69, 9.042, 12.009], [10.352, 9.984, 6.726], [1.912, 3.277, 11.961], [9.14, 1.182, 11.926], [9.738, 0.863, 8.856], [10.225, 5.3, 14.721], [5.798, 6.813, 7.14], [9.133, 5.361, 10.367], [4.536, 1.378, 8.963], [9.944, 0.983, 7.256], [3.575, 8.362, 7.588], [6.002, 6.937, 14.578], [6.461, 5.6, 6.31], [0.859, 0.807, 18.374], [6.073, 9.755, 6.981], [10.2, 0.367, 15.768], [9.519, 5.755, 8.875], [6.605, 8.215, 6.829], [3.15, 3.108, 7.347], [6.627, 10.364, 8.397], [1.504, 2.949, 9.275], [10.481, 7.232, 6.985], [4.678, 1.285, 21.826], [1.771, 9.085, 17.292], [1.176, 8.006, 23.216], [1.173, 9.26, 21.633], [3.08, 10.372, 19.68], [6.425, 5.422, 22.116], [9.983, 2.635, 19.802], [1.178, 6.535, 21.828], [6.424, 4.047, 23.586], [8.172, 9.262, 21.633], [9.925, 5.423, 22.116], [4.678, 2.755, 23.218], [1.356, 6.518, 17.549], [4.657, 3.69, 19.504], [8.21, 8.828, 19.438], [9.759, 5.372, 19.885], [8.175, 6.538, 21.826], [1.157, 9.463, 14.16], [6.459, 7.807, 19.831], [1.179, 4.009, 21.636], [6.849, 9.56, 15.12], [8.018, 4.899, 17.972], [9.806, 6.215, 18.055], [6.478, 6.252, 18.411], [2.828, 1.393, 18.084], [2.927, 1.607, 23.643], [2.925, 4.048, 23.594], [6.185, 1.068, 16.645], [8.414, 3.85, 19.601], [9.921, 1.608, 23.643], [2.928, 6.858, 23.644], [6.429, 5.125, 20.049], [4.977, 4.886, 17.932], [3.184, 6.112, 18.241], [8.03, 2.27, 12.313], [6.425, 9.298, 23.591], [8.176, 1.29, 21.817], [4.676, 6.537, 21.824], [4.757, 1.655, 18.725], [9.923, 0.172, 22.117], [4.59, 8.758, 19.644], [6.424, 6.856, 23.643], [9.926, 6.858, 23.642], [4.682, 9.261, 21.631], [4.673, 4.01, 21.635], [2.925, 0.172, 22.116], [10.131, 8.039, 19.227], [7.999, 2.174, 15.144], [1.175, 1.285, 21.833], [1.286, 9.171, 19.267], [4.677, 8.006, 23.215], [7.72, 9.972, 17.871], [2.926, 9.299, 23.585], [8.176, 2.756, 23.212], [7.629, 3.5, 13.805], [6.262, 10.327, 19.896], [8.176, 4.014, 21.63], [6.43, 1.605, 23.64], [8.175, 8.007, 23.217], [9.924, 4.05, 23.587], [6.428, 0.17, 22.115], [2.778, 7.82, 19.589], [2.865, 3.262, 18.506], [8.224, 0.44, 15.993], [4.846, 0.13, 15.318], [6.731, 2.662, 19.597], [1.176, 2.758, 23.22], [9.68, 0.492, 13.325], [2.926, 5.42, 22.12], [9.921, 9.3, 23.588], [8.134, 7.394, 17.919], [4.74, 7.482, 18.046], [1.678, 7.329, 11.772], [3.305, 5.239, 19.994], [3.26, 4.039, 14.069], [2.101, 7.941, 15.579], [3.415, 1.078, 16.271], [8.855, 5.015, 13.896], [10.298, 8.086, 12.472], [0.47, 6.76, 14.365], [6.599, 1.11, 18.512], [5.858, 4.279, 14.155], [3.429, 6.862, 13.536], [9.645, 10.481, 19.901], [4.477, 5.554, 14.471], [9.933, 5.319, 16.279]]}, "structure_after_r2SCAN": {"cell_angstrom": [10.5, 10.5, 29.0], "elements": "O O O O O O O O O O Si O O Si O Si O Si Si Si O O Si O Si Si O O O O O O O O O Si Si Si Si O O O O Si Si Si Si O O O O O O Si O Si Si Si O Si Si O O O Si O O O O O O O O O Hf O O Hf O O O O Hf Hf O Hf Hf O O O O O O O Hf Hf Hf O O O Hf O O O O Hf O O O O O Hf Hf O O O O Hf O O O Hf Hf O O Hf Hf O O O Hf O Hf O O Hf Hf O Hf O Hf O O O O O O Pa O O Pa O Ta O O O Ta O", "tags": "11111101011001100110110011000111111010000000110010101101010001010100000021221212222211112112111112211221111222121222221121212211222221111121221111111111111111", "positions_angstrom": [[1.037, 4.057, 14.282], [3.929, 5.934, 15.986], [8.808, 10.412, 10.99], [0.598, 9.708, 11.222], [10.301, 4.309, 10.9], [4.221, 8.839, 15.439], [4.453, 9.65, 7.118], [9.06, 1.53, 17.9], [8.537, 1.467, 6.669], [9.341, 6.666, 11.302], [2.175, 3.222, 13.508], [7.376, 3.233, 5.356], [0.946, 4.693, 7.358], [0.804, 0.414, 14.301], [5.716, 0.049, 10.889], [6.876, 3.673, 9.28], [5.668, 2.308, 6.881], [5.272, 9.834, 12.228], [0.897, 3.137, 10.749], [7.638, 4.477, 6.397], [7.678, 4.61, 10.389], [6.964, 2.116, 9.781], [7.037, 1.801, 6.142], [3.736, 7.984, 9.177], [10.351, 1.161, 18.908], [10.108, 10.175, 9.947], [4.227, 7.091, 6.77], [0.634, 2.072, 6.95], [2.06, 8.692, 7.251], [6.43, 8.785, 12.659], [1.83, 1.644, 13.98], [3.147, 5.393, 9.201], [5.104, 0.438, 13.427], [10.572, 1.796, 11.218], [8.752, 8.043, 13.683], [10.15, 5.696, 7.382], [7.158, 8.193, 13.976], [1.544, 3.213, 7.687], [5.978, 0.838, 9.528], [6.539, 0.26, 5.765], [0.088, 8.867, 9.084], [5.784, 6.479, 8.747], [7.687, 3.846, 7.895], [4.573, 2.698, 8.007], [3.48, 7.449, 12.002], [4.259, 6.429, 9.494], [0.469, 8.68, 7.502], [9.09, 5.178, 6.257], [4.523, 6.577, 11.156], [5.279, 3.87, 8.922], [3.877, 9.017, 12.098], [10.352, 9.984, 6.726], [2.037, 3.304, 11.9], [9.313, 1.127, 11.981], [9.738, 0.863, 8.856], [10.554, 5.264, 14.688], [5.798, 6.813, 7.14], [9.168, 5.336, 10.366], [4.536, 1.378, 8.963], [9.944, 0.983, 7.256], [3.575, 8.362, 7.588], [6.283, 6.88, 14.445], [6.461, 5.6, 6.31], [1.297, 0.661, 18.373], [6.073, 9.755, 6.981], [10.588, 0.35, 15.765], [9.519, 5.755, 8.875], [6.605, 8.215, 6.829], [3.15, 3.108, 7.347], [6.627, 10.364, 8.397], [1.504, 2.949, 9.275], [10.481, 7.232, 6.985], [5.142, 1.107, 21.783], [2.123, 8.962, 17.22], [1.639, 7.828, 23.173], [1.637, 9.082, 21.59], [3.52, 10.219, 19.654], [6.888, 5.244, 22.072], [10.418, 2.483, 19.772], [1.642, 6.357, 21.785], [6.888, 3.869, 23.543], [8.635, 9.084, 21.59], [10.389, 5.246, 22.073], [5.141, 2.577, 23.174], [1.798, 6.408, 17.507], [5.122, 3.561, 19.455], [8.634, 8.706, 19.375], [10.217, 5.214, 19.852], [8.638, 6.36, 21.782], [1.444, 9.396, 14.118], [6.906, 7.654, 19.796], [1.642, 3.831, 21.593], [7.149, 9.492, 15.07], [8.468, 4.767, 17.933], [10.267, 6.107, 18.049], [6.93, 6.111, 18.361], [3.247, 1.302, 18.099], [3.391, 1.429, 23.6], [3.388, 3.87, 23.551], [6.576, 0.969, 16.622], [8.858, 3.706, 19.547], [10.384, 1.43, 23.6], [3.391, 6.681, 23.6], [6.89, 4.977, 20.002], [5.429, 4.749, 17.881], [3.627, 5.986, 18.198], [8.198, 2.194, 12.395], [6.888, 9.121, 23.548], [8.639, 1.112, 21.774], [5.139, 6.359, 21.781], [5.182, 1.503, 18.728], [10.386, -0.006, 22.073], [5.054, 8.614, 19.602], [6.888, 6.678, 23.6], [10.389, 6.68, 23.599], [5.145, 9.083, 21.588], [5.136, 3.832, 21.592], [3.388, -0.005, 22.073], [10.571, 7.913, 19.202], [8.385, 2.159, 15.195], [1.638, 1.107, 21.79], [1.738, 9.024, 19.196], [5.14, 7.828, 23.172], [8.13, 9.842, 17.788], [3.389, 9.121, 23.542], [8.639, 2.578, 23.169], [7.938, 3.465, 13.869], [6.744, 10.171, 19.858], [8.639, 3.836, 21.587], [6.894, 1.427, 23.597], [8.638, 7.829, 23.174], [10.387, 3.872, 23.544], [6.891, -0.008, 22.072], [3.236, 7.687, 19.523], [3.297, 3.161, 18.502], [8.608, 0.367, 15.91], [5.196, 0.041, 15.311], [7.173, 2.532, 19.532], [1.639, 2.58, 23.177], [9.913, 0.431, 13.374], [3.39, 5.242, 22.077], [10.384, 9.122, 23.545], [8.584, 7.272, 17.882], [5.2, 7.349, 17.998], [1.876, 7.307, 11.788], [3.789, 5.12, 19.952], [3.576, 3.977, 13.915], [2.432, 7.851, 15.493], [3.789, 1.001, 16.282], [9.176, 4.972, 13.886], [10.514, 8.048, 12.392], [0.752, 6.735, 14.31], [7.032, 0.973, 18.465], [6.172, 4.19, 14.321], [3.637, 6.83, 13.558], [10.043, 10.342, 19.854], [4.78, 5.471, 14.404], [10.314, 5.285, 16.25]]}, "run_times": ["melt and quench of 2 cells with the learned potential PET-MAD, 64 runs (158 atoms): 1,996 to 6,061 s each on 4 vCPUs (AMD EPYC, Intel Xeon).", "r²SCAN relaxation, 128 runs (158 atoms): 222 to 3,724 s each on 16 vCPUs (AMD EPYC, Intel Xeon).", "HSE06 single point, 4 runs (158 atoms): 370 to 707 s each on 16 vCPUs (AMD EPYC, Intel Xeon)."]}